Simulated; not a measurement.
{"formula": "LaRh2B2C", "space_group": "I4/mmm", "property": "shifts of the vibrations at Γ with pressure", "method": {"name": "harmonic modes at Γ, from force constants by perturbation theory in r²SCAN, in cells with 2% less and more volume, with the shape and atoms relaxed", "program": "The DFT code, with our own scripts for the modes and their slopes", "known_error": "In our only test on a metal, Sb, the slope was nearly twice the measured one, while in 14 insulators without moments, half of 62 measured slopes, all under 10 cm⁻¹ per GPa, were met within 0.4."}, "notes": ["A Grüneisen parameter is −d ln ν/d ln V, and a slope is that times the frequency over the bulk modulus, both at zero pressure and 0 K.", "In our tests, two codes' Grüneisen parameters differed by up to 0.15 for lines above 170 cm⁻¹, and mostly by up to 0.4 for those from 90 to 150, and none under 90 was compared. For a line near 90 cm⁻¹ that pressure softens fast, they were −5.9 and −4.4.", "In our tests on 20 non-magnetic metals in r²SCAN, 1.5 times the k-points along each axis changed the highest line's Grüneisen parameter by 3% or less in 18, and by 10 and 14% in the other two.", "The k-points can move a metal's low modes far: in our tests a denser mesh raised one by half in one metal, and made a large imaginary one real in another."], "caution": "Some of these results are doubtful; see the notes after them.", "structure": {"cell": {"a": 3.885, "c": 10.307}, "sites": [["La", "2a", 0, 0, 0], ["Rh", "4d", 0, 0.5, 0.25], ["B", "4e", 0, 0, 0.3544], ["C", "2b", 0, 0, 0.5]], "relaxed_in": "r²SCAN", "starting_structure": "a calculated one from the Materials Project"}, "values": {"highest_mode_slope_cm-1_per_GPa": 6.4, "highest_mode_gruneisen_parameter": 1.05, "least_gruneisen_parameter_of_modes_from_50_cm-1": 1.05, "modes": [{"frequency_cm-1": 105, "symmetry": "Eu", "allowed_in": "infrared", "gruneisen_parameter": 2.2, "slope_cm-1_per_GPa": 1.2, "kinetic_energy_and_motion": "La 60%, Rh 40%"}, {"frequency_cm-1": 113, "symmetry": "A2u", "allowed_in": "infrared", "gruneisen_parameter": 2.9, "slope_cm-1_per_GPa": 1.6, "kinetic_energy_and_motion": "La 63%, Rh 29%"}, {"frequency_cm-1": 163, "symmetry": "B1g", "allowed_in": "Raman", "gruneisen_parameter": 1.2, "slope_cm-1_per_GPa": 1.0, "kinetic_energy_and_motion": "Rh 100%"}, {"frequency_cm-1": 214, "symmetry": "Eg", "allowed_in": "Raman", "gruneisen_parameter": 1.48, "slope_cm-1_per_GPa": 1.6, "kinetic_energy_and_motion": "Rh 95%"}, {"frequency_cm-1": 351, "symmetry": "Eu", "allowed_in": "infrared", "gruneisen_parameter": 1.89, "slope_cm-1_per_GPa": 3.4, "kinetic_energy_and_motion": "C 65%, B 27%; shifts B₂C groups"}, {"frequency_cm-1": 362, "symmetry": "A2u", "allowed_in": "infrared", "gruneisen_parameter": 1.3, "slope_cm-1_per_GPa": 2.4, "kinetic_energy_and_motion": "B 55%, C 28%, Rh 16%; shifts B₂C groups"}, {"frequency_cm-1": 409, "symmetry": "Eg", "allowed_in": "Raman", "gruneisen_parameter": 2.18, "slope_cm-1_per_GPa": 4.5, "kinetic_energy_and_motion": "B 95%; turns B₂C groups"}, {"frequency_cm-1": 463, "symmetry": "Eu", "allowed_in": "infrared", "gruneisen_parameter": 1.1, "slope_cm-1_per_GPa": 2.6, "kinetic_energy_and_motion": "B 67%, C 32%; bends B₂C groups"}, {"frequency_cm-1": 840, "symmetry": "A1g", "allowed_in": "Raman", "gruneisen_parameter": 1.13, "slope_cm-1_per_GPa": 4.8, "kinetic_energy_and_motion": "B 100%; stretches B–C symmetrically"}, {"frequency_cm-1": 1208, "symmetry": "A2u", "allowed_in": "infrared", "gruneisen_parameter": 1.05, "slope_cm-1_per_GPa": 6.4, "kinetic_energy_and_motion": "C 65%, B 35%; stretches B–C antisymmetrically"}], "bulk_modulus_GPa": 197, "percent_change_of_axes_for_1_percent_of_volume": {"a": 0.34, "c": 0.31}}, "ground_state": {"method": "r²SCAN", "program": "dft", "energy_above_hull_meV_per_atom": 0, "magnetic_order": "none"}, "notes_on_the_results": {"notes": ["If it's really a metal, free electrons largely hide the infrared lines.", "A separate calculation of its harmonic spectrum, by frozen waves, found no imaginary mode at its own wavevectors."]}, "run_times": {"this_property": ["r²SCAN relaxation in a fixed cell, 3 runs (6 atoms, 1,125 k-points, 3 steps): 17 to 19 s each on 4 vCPUs (AMD EPYC), summing to 53 s.", "r²SCAN relaxation in a fixed cell, 2 runs (6 atoms, 1,125 k-points): 5 s (2 steps) and 7 s (3 steps) on 16 vCPUs (AMD EPYC).", "r²SCAN DFPT Γ-point phonons with their ground state, 3 runs (6 atoms, 1,125 k-points): 1.9 to 2.4 min each on 16 vCPUs (AMD EPYC), summing to 6.6 min.", "Together these used 1.9 vCPU-hours."]}}